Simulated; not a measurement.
{"formula": "WPd12Zn3", "space_group": "P4/mmm", "property": "Bader charges", "method": {"name": "r²SCAN, with Bader's analysis of the density", "program": "our DFT code", "known_error": "In our tests on over 100 crystals, our DFT code's and VASP's mean charges of an element differed by 0.01 e in the median, and by about 0.3 e at most, in perchlorates, where our DFT code's match a calculation with all the electrons."}, "notes": ["Sites are numbered by element in the order of the structure's list, and are given only where an element's atoms differ by 0.05 e or more.", "A Bader charge is not an oxidation state: in a salt it's usually smaller, and in an alloy it also counts how the atoms share the space.", "Our own script averages the atoms' charges, and gives any maximum of the density on a bond between two like atoms of a non-metal or metalloid to those atoms.", "Electrons between the atoms, as in an electride, count as an atom's unless the density has a maximum there.", "The values leave out spin–orbit coupling."], "structure": {"cell": {"a": 3.868, "c": 15.644}, "sites": [["W", "1a", 0, 0, 0], ["Pd", "1c", 0.5, 0.5, 0], ["Pd", "1d", 0.5, 0.5, 0.5], ["Pd", "2h", 0.5, 0.5, 0.2479], ["Pd", "4i", 0, 0.5, 0.1214], ["Pd", "4i", 0, 0.5, 0.3752], ["Zn", "1b", 0, 0, 0.5], ["Zn", "2g", 0, 0, 0.255]], "relaxed_in": "r²SCAN", "starting_structure": "a calculated one from the Alexandria database"}, "values": {"mean_charges_e": {"W": 1.2, "Pd": -0.24, "Zn": 0.55}, "charges_of_unlike_sites_e": {"Pd1": -0.32, "Pd2": -0.19, "Pd3": -0.22, "Pd4": -0.27, "Pd5": -0.21}, "mean_basin_volumes_Å3": {"W": 13.5, "Pd": 15.5, "Zn": 11.4}}, "ground_state": {"method": "r²SCAN", "program": "our DFT code", "energy_above_hull_meV_per_atom": 47, "magnetic_order": "none"}, "run_times": {"this_property": ["Our DFT code, r²SCAN single point with Bader charges (16 atoms, 864 k-points): 19 s on 16 vCPUs (AMD EPYC)."]}}